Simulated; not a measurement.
{"formula": "BaTa2O6", "space_group": "P-31m", "property": "elastic stiffness", "method": {"name": "r²SCAN, from the stresses under strains of about 1% with the atoms relaxed, at 0 K", "program": "dft", "known_error": "In our tests of r²SCAN on semiconductors and insulators without moments, the bulk modulus was typically 6% from the measured one (167 crystals), and the shear modulus 4%, mostly too high (57)."}, "notes": ["The constants are the independent ones, in Voigt's notation, with x along a and y in the plane of a and b.", "The first three moduli are a polycrystal's, as Hill's means of Reuss's and Voigt's bounds, and they give the sound speeds and the Debye temperature. The hydrostatic bulk modulus is a single crystal's, in the limit of zero pressure. The minimum conductivity is Cahill's estimate of what vibrations alone would carry in the same solid fully disordered, at high temperature, and isn't the crystal's.", "An elastically stable crystal can still have unstable vibrations.", "The values leave out spin–orbit coupling.", "The remaining notes are on the crystal's structure and ground state.", "In a wide-gap oxide of Ti, V, Nb, Ta, Mo or W, the gap in r²SCAN is typically 0 to 15% below the measured edge of absorption, by our tests."], "structure": {"cell": {"a": 5.351, "c": 5.679}, "sites": [["Ba", "1a", 0, 0, 0], ["Ta", "2d", "1/3", "2/3", 0.5], ["O", "6k", 0.3953, 0, 0.303]], "relaxed_in": "r²SCAN", "starting_structure": "a calculated one from the Alexandria database"}, "values": {"bulk_modulus_GPa": 97.1, "shear_modulus_GPa": 39.3, "young_modulus_GPa": 104, "poisson_ratio": 0.32, "elastically_stable": true, "elastic_constants_GPa": {"C11": 228, "C12": 122, "C13": 50.7, "C33": 94.7, "C44": 30.9, "C15": 16.7}, "density_g_per_cm3": 7.02, "hydrostatic_bulk_modulus_GPa": 83.2, "bulk_modulus_bounds_GPa": [83.2, 111], "shear_modulus_bounds_GPa": [33.9, 44.7], "universal_anisotropy_index": 1.9, "bulk_over_shear_modulus": 2.47, "young_moduli_along_x_y_z_GPa": [135, 135, 80.0], "linear_compressibilities_along_x_y_z_per_TPa": [1.57, 1.57, 8.88], "longitudinal_sound_speed_km_per_s": 4.61, "transverse_sound_speed_km_per_s": 2.37, "mean_sound_speed_km_per_s": 2.65, "debye_temperature_K": 315, "minimum_lattice_thermal_conductivity_W_per_m_K": 0.83}, "measured": ["Measured on BaTa2O6 (hexagonal, P6/mmm): density 7.65 g/cm³ (experimental density)."], "ground_state": {"method": "r²SCAN", "program": "dft", "energy_above_hull_meV_per_atom": 17, "magnetic_order": "none"}, "notes_on_the_results": {"notes": ["The remaining notes are on the crystal's structure and ground state.", "The crystal lies 17 meV per atom above another structure of this formula, one built by analogy with a form of BaNb₂O₆, in space group Pbam."]}, "run_times": {"this_property": ["r²SCAN relaxation in a fixed cell for the elastic constants, 4 runs (9 atoms, 150 k-points): from 8 s (4 steps) to 10 s (6 steps) on 16 vCPUs (AMD EPYC), summing to 35 s.", "r²SCAN relaxation in a fixed cell for the elastic constants (9 atoms, 150 k-points, 2 steps): 8 s on 4 vCPUs (AMD EPYC).", "Together these used 9.9 vCPU-minutes."]}}